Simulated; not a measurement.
{"formula": "Ca3Si2As4", "space_group": "C2/c", "property": "electric field gradients and quadrupole couplings", "method": {"name": "r²SCAN", "program": "dft", "known_error": "In our tests on 74 crystals, 83 quadrupole couplings of various elements lay typically 10% from the measured ones, and within 25% four times in five, though small ones can be far off."}, "notes": ["The gradients are for atoms at rest. Vzz is the tensor's principal value of largest size. A coupling is the size of eQVzz/h, for the isotope's tabulated quadrupole moment Q (Stone, IAEA, INDC(NDS)-0833, 2021). A site's number counts its element's sites in the structure's order.", "The remaining notes are on the crystal's structure and ground state.", "The gap in r²SCAN is typically 20 to 30% too narrow, by our tests."], "values": {"sites": {"Ca1": {"Vzz_1e21_V_per_m2": -1.28, "asymmetry": 0.61, "isotope": "43Ca", "quadrupole_coupling_size_MHz": 1.27, "highest_NQR_line_MHz": 0.261}, "Ca2": {"Vzz_1e21_V_per_m2": -1.74, "asymmetry": 0.14, "isotope": "43Ca", "quadrupole_coupling_size_MHz": 1.72, "highest_NQR_line_MHz": 0.368}, "Ca3": {"Vzz_1e21_V_per_m2": 2.28, "asymmetry": 0.08, "isotope": "43Ca", "quadrupole_coupling_size_MHz": 2.25, "highest_NQR_line_MHz": 0.483}, "Si": {"Vzz_1e21_V_per_m2": -3.01, "asymmetry": 0.51}, "As1": {"Vzz_1e21_V_per_m2": -15.6, "asymmetry": 0.26, "Vzz_axis": "at 89° to its shortest bond (to Si)", "isotope": "75As", "quadrupole_coupling_size_MHz": 117, "highest_NQR_line_MHz": 59.4}, "As2": {"Vzz_1e21_V_per_m2": 15.6, "asymmetry": 0.11, "Vzz_axis": "towards a neighbouring Si", "isotope": "75As", "quadrupole_coupling_size_MHz": 117, "highest_NQR_line_MHz": 58.6}}}, "structure": {"cell": {"a": 8.896, "b": 16.271, "c": 7.102, "beta": 122.57}, "sites": [["Ca", "4e", 0, 0.0595, 0.25], ["Ca", "4e", 0, 0.5639, 0.25], ["Ca", "4e", 0, 0.8166, 0.25], ["Si", "8f", 0.1549, 0.3223, 0.3453], ["As", "8f", 0.2471, 0.1953, 0.2697], ["As", "8f", 0.2495, 0.4379, 0.2496]], "relaxed_in": "r²SCAN", "starting_structure": "a calculated one from the Open Quantum Materials Database"}, "ground_state": {"method": "r²SCAN", "program": "dft", "energy_above_hull_meV_per_atom": 9, "magnetic_order": "none"}, "notes_on_the_results": {"notes": ["By Löwdin's projections, As1's p orbital along the axis of Vzz holds 1.55 electrons, and the two across it 1.21 each on average; As2's p orbital along the axis of Vzz holds 1.15 electrons, and the two across it 1.50 each on average. These counts move charge from anions to cations, so they compare only between sites with like neighbours, and to about 0.03 electron. In our tests such counts followed large changes of a gradient, but not always those of about 10%.", "The remaining notes are on the crystal's structure and ground state.", "The crystal lies 9 meV per atom above another structure of this formula, a measured one (COD 1528464) in space group P2_1/c."]}, "run_times": {"this_property": ["r²SCAN single point with electric field gradients (18 atoms, 90 k-points): 12 s on 16 vCPUs (AMD EPYC).", "r²SCAN single point (18 atoms, 90 k-points): 14 s on 16 vCPUs (AMD EPYC).", "Together these used 6.9 vCPU-minutes."]}}